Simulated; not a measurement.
{"formula": "Cu3CoS4", "space_group": "P-43m", "property": "band gap", "method": {"name": "HSE06, without phonons or spin–orbit coupling", "program": "dft", "known_error": "In our tests HSE06 left no gap in two magnets that are measured to have one of about 1 eV or more."}, "notes": ["The calculation keeps the crystal's symmetry, so it could miss a gap that needs orbitals or charges to order, or atoms to pair.", "The remaining notes are on the crystal's structure and ground state.", "Without a U, r²SCAN can turn an insulating sulfide or selenide with moments into a metal, as r²SCAN did GaV₄S₈ in our tests, though most such metals had no gap in HSE06 either.", "r²SCAN can give a metal moments that are too large, or that the real one lacks, and can choose the wrong order."], "caution": "The crystal's structure or ground state is in some doubt; see the notes after the results.", "structure": {"cell": {"a": 5.277}, "sites": [["Cu", "3c", 0, 0.5, 0.5], ["Co", "1b", 0.5, 0.5, 0.5], ["S", "4e", 0.2549, 0.2549, 0.2549]], "relaxed_in": "r²SCAN", "starting_structure": "a calculated one from the Alexandria database"}, "values": {"band_gap_eV": 0.0}, "ground_state": {"method": "r²SCAN", "program": "dft", "energy_above_hull_meV_per_atom": 107, "band_gap_eV": 0.0, "magnetic_order": "antiferromagnetic"}, "notes_on_the_results": {"notes": ["The remaining notes are on the crystal's structure and ground state.", "Another structure of this formula, one built by analogy in space group I-42m, lies 69 meV per atom below the crystal.", "The Co ions lie on a symmetry axis and, by a rough count from the net moment, may have their d level partly filled, and no run started from a Jahn–Teller distortion that alternates from ion to ion. So r²SCAN could have missed a gap that needs such a distortion, or an order of the orbitals or charges.", "In its magnetic order, a distortion strains the crystal by up to 2.0%, which is averaged out in the structure that is given."]}, "run_times": {"this_property": ["HSE06 single point with band energies (16 atoms, 75 k-points, bands at 9 k-points, spin-polarised): 3.4 min on 16 vCPUs (Intel Xeon).", "HSE06 single point with band energies (16 atoms, 75 k-points, bands at 9 k-points, spin-polarised): 2.6 min on 32 vCPUs (Intel Xeon).", "PBEsol+U single point, 4 runs (16 atoms, 8 k-points, spin-polarised): 10 to 18 s each on 4 vCPUs (Intel Xeon), summing to 56 s.", "PBEsol+U search for the lowest filling of the orbitals (16 atoms, 8 k-points, spin-polarised, light settings): 23 s on 4 vCPUs (Intel Xeon).", "Together these used 2.4 vCPU-hours."]}}